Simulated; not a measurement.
{"fragment": "SiI2OC(CH3)(CHC(CH3)(O))", "formula": "SiC5H7O2I2", "face": "CoSi₂(111)", "about": "Part of a network of reactions for the thermal atomic layer deposition of CoSi2 on itself. The slab was cut from the crystal at rev-vdW-DF2's lattice (a = 5.349 Å), and is 10.7 Å thick, with its lowest 50% of atoms held and Si outermost. In rev-vdW-DF2 it had the lowest surface energy of 18 endings of 9 low-index faces that aren't polar, each in its smallest cell, at chemical potentials midway between those of the film's equilibria with its two neighbouring solids. In rev-vdW-DF2's tests of this slab with Cl, CO and an adatom, a finer k-mesh than the energies' moved an energy of adsorption by up to 0.02 eV (1.6%), a wider cell (where the site was the same) by 0.01 eV (1.2%), and more held layers by 0.09 eV (7.5%), where the percentages are of those energies' mean size.", "method": "Plane-wave PAW DFT. rev-vdW-DF2 made the structures and vibrations, from starts that learned potentials proposed, and r²SCAN+rVV10, optB88-vdW and RPBE are single points on those structures. optB88-vdW is close kin to rev-vdW-DF2, so their agreement shows little, and RPBE has no dispersion, so it binds large fragments too weakly. A star marks what is adsorbed. Each fragment is alone in its cell on a clean face, where a film that grows is crowded and rough. Energies are electronic, with no zero-point energy unless they say so. The slab is Co48Si96, with its lowest 72 atoms held, in a cell of 1.49 nm² by 27.5 Å, with a dipole correction. Its k-mesh is 2×2 shifted for structures and 3×3 shifted for energies, which are extrapolated from a Gaussian smearing of 0.2 eV. Each energy had a search for lower electronic states. rev-vdW-DF2's also tested for a magnet, and the other methods have spin only where it found one. Free molecules and solids were relaxed in rev-vdW-DF2 too, in cells and meshes of their own, and each method has one cutoff for them and the slab. Atoms count as bonded within 1.22 times the sum of their covalent radii plus 0.1 Å, and hollows of different stacking aren't told apart. Wavenumbers are with the slab held still, so by the reduced mass the stretch of a bond to one of its atoms is too low, by up to about half where that atom is much the lighter.", "search": "The learned potential PET-MAD relaxed 112 starts, which were made by docking it at random sites. It then tried 96 changes to the lowest. Another learned potential relaxed 144 more starts. DFT relaxed 4 of the proposed structures.", "known_errors": ["Against 9 binding energies of H, O and small molecules on Ru, Rh and Ir, derived from measurements, the mean absolute error was 0.33 eV (29% of the mean size) in rev-vdW-DF2, 0.49 (43%) in r²SCAN+rVV10, 0.33 (29%) in optB88-vdW and 0.29 (25%) in RPBE. In rev-vdW-DF2, all of them were too strong. RPBE's error is mostly that of NH₃ and two alkanes, which it binds too weakly or not at all. In rev-vdW-DF2, 7 differences between them of over 0.2 eV (0.61 on average) were 25% off, and 100% had the right sign. So rev-vdW-DF2 missed our pass mark (0.2 eV and 25%, with differences under 50% off and 85% right in sign). Trends between faces are barely tested. No measured case had a halogen, a precursor or a large ligand, or was on Mo or a compound.", "A random 75 early fragments were searched again, about three times as hard and from another seed. In rev-vdW-DF2 that found a state over 0.1 eV lower (3% of a mean formation energy) in 6 of them, by at most 0.8 eV. The larger ones among them had had about 50 to 65 starts on PET-MAD, where later ones have 112."], "first_starts_that_became_something_else_on_PET-MAD": {"SiIOC(CH3)(CHC(CH3)(O))* + I*": 16, "cyclo[C(CH3)CHC(CH3)OSiIO]* + I*": 6, "CH3CCHC(CH3)O* + SiI2O*": 3, "acac* + SiI* + I*": 3, "others": 9}, "formation_energy_eV": {"reaction": "5 CH4(g) + 2 H2O(g) + SiH4(g) + 2 HI(g) → SiI2OC(CH3)(CHC(CH3)(O))* + 11.5 H2(g)", "rev-vdW-DF2": 1.27, "r²SCAN+rVV10": 1.44, "optB88-vdW": 1.19, "RPBE": 4.69, "range": "3.50 eV, 163% of their mean size (0.25 eV without RPBE)", "signs": "agree"}, "in_rev-vdW-DF2": {"bonded": "O to 1 Si; C to 1 Co; C to 1 Si; Si to 1 Co and 3 Si; I to 1 Si (×2)", "bonds_to_the_slab_Å": {"O6–Si(s)": [1.73], "C7–Co(s)": [2.27], "C9–Si(s)": [1.94], "Si15–Co(s)": [2.22], "Si15–Si(s)": [2.85, 2.89, 2.92], "I16–Si(s)": [2.95], "I17–Si(s)": [3.01]}, "own_bonds_Å": {"C1–C5": 1.49, "C5–O6": 1.37, "C5–C7": 1.4, "C7–C9": 1.52, "C9–C10": 1.51, "C9–O14": 1.44, "O14–Si15": 1.67, "Si15–I16": 2.61, "Si15–I17": 2.58}, "bader_charge_e": -1.35, "bader_charges_e": {"C1": 0.02, "C5": 0.51, "O6": -1.32, "C7": -0.13, "C9": -0.09, "C10": 0.04, "O14": -1.31, "Si15": 1.51, "I16": -0.38, "I17": -0.39}, "work_function_eV": {"clean": 5.15, "with_it": 4.73}, "d_band_centre_of_the_bonded_atoms_when_clean_eV": -1.25, "largest_move_of_a_slab_atom_Å": 0.28, "poses_and_their_eV_above_it_on_the_structures_mesh": [["O to 1 Si; C to 1 Co; C to 1 Si; Si to 1 Co and 3 Si; I to 1 Si (×2)", 0.0], ["O to 1 Si; C to 1 Si; Si to 1 Co and 3 Si; I to 1 Si (×2)", 0.01], ["O to 1 Si; C to 1 Co; C to 1 Si; Si to 1 Co and 2 Si; I to 1 Si (×2)", 0.11]], "structure_Å": "C1 0.00 0.00 2.59; H2 -0.24 0.93 2.05; H3 -0.91 -0.61 2.70; H4 0.36 0.30 3.59; C5 1.12 -0.73 1.94; O6 2.25 0.03 1.77; C7 1.10 -2.12 1.79; H8 0.14 -2.57 2.08; C9 2.23 -3.13 1.91; C10 3.47 -2.64 2.63; H11 3.21 -2.38 3.67; H12 4.23 -3.44 2.65; H13 3.89 -1.75 2.15; O14 1.73 -4.27 2.65; Si15 1.11 -5.55 1.78; I16 -1.23 -5.73 2.92; I17 2.29 -7.50 3.00; Si(s) 2.32 0.31 0.06; Co(s) 1.03 -1.63 -0.43; Si(s) 2.33 -3.57 0.02; Co(s) 1.13 -5.48 -0.43; Si(s) -1.14 -5.46 -0.01; Si(s) 2.27 -7.43 -0.02"}, "run_times": ["a search for a fragment's poses with the learned potential PET-MAD (161 atoms): 2,089 s on 16 vCPUs (Intel Xeon).", "relaxations with a learned potential, and not DFT (161 atoms): 34 s on one shared H100.", "rev-vdW-DF2 relaxation of a slab, 5 runs (144 to 161 atoms): 66 to 903 s each on 16 vCPUs (AMD EPYC, Intel Xeon).", "rev-vdW-DF2 single point on a slab, with a search for lower electronic states, 2 runs (144 atoms): 46 to 663 s each on 16 vCPUs (AMD EPYC).", "r²SCAN+rVV10 single point on a slab, with a search for lower electronic states, 2 runs (144 to 161 atoms): 345 to 902 s each on 16 vCPUs (AMD EPYC, Intel Xeon).", "optB88-vdW single point on a slab, with a search for lower electronic states, 2 runs (144 to 161 atoms): 118 to 125 s each on 16 vCPUs (AMD EPYC, Intel Xeon).", "RPBE single point on a slab, with a search for lower electronic states, 2 runs (144 to 161 atoms): 107 to 138 s each on 16 vCPUs (AMD EPYC).", "a run of the DFT code that needed more memory, 2 runs (161 atoms): 756 to 1,636 s each on 16 vCPUs (AMD EPYC, Intel Xeon).", "rev-vdW-DF2 single point on a slab, with a search for lower electronic states, 2 runs (161 atoms): 683 to 1,036 s each on 32 vCPUs (Intel Xeon).", "rev-vdW-DF2 force constants of an adsorbate by finite differences in the DFT code, 3 runs (161 atoms): 818 to 1,601 s each on 16 vCPUs (AMD EPYC, Intel Xeon)."]}